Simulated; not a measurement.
{"formula": "YSn2Bi", "space_group": "P4/mmm", "property": "plasma frequency and Fermi velocity", "method": {"name": "r²SCAN+rVV10", "program": "The DFT code and BoltzTraP2 26.3.1", "known_error": "In our tests on 28 metals, its plasma frequencies missed the measured ones by 13% in the median and were mostly too high, most of all in the magnets Fe and FeSn, at 1.7 and 2.6 times the measured."}, "notes": ["BoltzTraP2 interpolated the bands from 1144 irreducible k-points. The sums over the Fermi surface are at 300 K, without spin–orbit coupling. The plasma frequency is Drude's, unscreened. All electrons are taken to have one mean free path λ, which isn't calculated. Correlations that make electrons heavier are left out."], "structure": {"cell": {"a": 4.586, "c": 5.147}, "sites": [["Y", "1a", 0, 0, 0], ["Sn", "2e", 0, 0.5, 0.5], ["Bi", "1c", 0.5, 0.5, 0]], "relaxed_in": "r²SCAN+rVV10", "starting_structure": "a calculated one from the Alexandria database"}, "values": {"plasma_frequency_eV": 6.3, "rms_fermi_velocity_1e5_m_per_s": 9.68, "resistivity_times_mean_free_path_1e-16_ohm_m2": 12.8, "lowest_plasma_frequency_eV": 5.44, "highest_plasma_frequency_eV": 7.73, "resistivity_times_mean_free_path_along_best_axis_1e-16_ohm_m2": 9.32, "resistivity_times_mean_free_path_along_worst_axis_1e-16_ohm_m2": 15.8}, "ground_state": {"method": "r²SCAN+rVV10", "program": "dft", "energy_above_hull_meV_per_atom": 164, "magnetic_order": "none"}, "notes_on_the_results": {"notes": ["The plasma frequency is 5.44 eV in the ab plane and 7.73 along c, with a root mean square of 6.30. On their own k-mesh, these sums have 0.44 states per eV and atom at the Fermi level.", "The resistivity times λ is 15.8 × 10⁻¹⁶ Ω m² in the ab plane and 9.32 along c, with a harmonic mean of 12.8."]}, "run_times": {"this_property": ["r²SCAN+rVV10 single point with band energies, 5 runs (4 atoms, 392 k-points): from 5 s (bands at 80 k-points) to 15 s (bands at 320 k-points) on 4 vCPUs (AMD EPYC), summing to 47 s.", "r²SCAN+rVV10 single point with band energies, 2 runs (4 atoms, 392 k-points): 8 s (bands at 448 k-points) and 8 s (bands at 1,144 k-points) on 16 vCPUs (AMD EPYC).", "BoltzTraP2, band interpolation and Boltzmann transport, 4 runs (4 atoms, 4 bands): from 10 s (180 irreducible k-points) to 17 s (1,144 irreducible k-points) on 4 vCPUs, summing to 48 s.", "Together these used 11 vCPU-minutes."]}}